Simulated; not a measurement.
{"formula": "Ca3BN3", "space_group": "P4/mmm", "property": "doping limits", "method": {"name": "r²SCAN supercells of the charged native defects, at one k-point, corrected for their size, and set against HSE06's band edges", "program": "VASP 6.6.1, with our DFT code for the band edges and the permittivity, and pydefect 0.10.1 for the correction", "known_error": "Where two crystals' limits differed by 0.75 eV or more, the one with the lower value had reached the higher measured carrier density in 26 of 26 p-type pairs, mostly against three oxides, and 36 of 47 n-type ones, and in wide gaps the limits can be too hopeful by 0.7 eV or more."}, "notes": ["The limits are from vacancies of Ca, B and N; the vacancy of a whole BN₂ ion; interstitial Ca, B and N; the antisites N on Ca, N on B, Ca on N and B on N. Net charges are in brackets, with any spin. With its electrons paired, each is taken at its usual charges, or, if it has none, at growing charges of both signs, up to one that is too great for it, and beyond 4 only as far as its ions' full charges lead. Unpaired electrons are tried where one of those states has a level for them. A listed state needn't be the defect's stable one anywhere in the gap, and at a high charge may include carriers that the host traps beside it. No molecular ion was calculated as an interstitial. The supercell has 56 atoms, and its images lie 10.0 Å apart. There, at one mean-value k-point, away from Γ, VASP relaxed 92 defect structures with PBEsol, and then, with r²SCAN, each defect's best at each charge that it held. A relaxation stops, often at its first step in the second functional, once it is predicted to gain under 4 meV more in the first or 8 meV in the second, and that gain is counted. One that runs out of steps may have up to 50 meV left. The size correction (after Kumagai and Oba) uses a static permittivity of 14.7 to 16.2 by axis.", "A limit is the Fermi level at which the first of these native defects costs nothing, and says nothing of whether a dopant dissolves or is shallow."], "values": {"host_band_gap_eV": 1.33, "p_type_limit_above_valence_band_eV": 0.01, "n_type_limit_below_conduction_band_eV": -0.69, "growth_for_these_limits": "the best for each doping"}, "structure": {"cell": {"a": 3.548, "c": 8.108}, "sites": [["Ca", "1a", 0, 0, 0], ["Ca", "2h", 0.5, 0.5, 0.2771], ["B", "1b", 0, 0, 0.5], ["N", "1c", 0.5, 0.5, 0], ["N", "2g", 0, 0, 0.334]], "relaxed_in": "r²SCAN", "starting_structure": "a measured one from the Crystallography Open Database"}, "ground_state": {"method": "r²SCAN", "program": "our DFT code", "energy_above_hull_meV_per_atom": 0, "magnetic_order": "none"}, "notes_on_the_results": {"notes": ["Aligned by the mean electrostatic potential, HSE06's valence-band top lies 0.38 eV below r²SCAN's, and its conduction-band bottom 0.08 eV above r²SCAN's, whose gap is 0.87 eV with the supercell's settings. The chemical potentials are bounded by the crystal's competing phases, calculated in our DFT code with r²SCAN at 0 K, and by N₂ at 1000 K and 1 bar, with free energies from CODATA and the NIST-JANAF tables. Any lower form of its own formula is ignored.", "p-type limit: 0.01 eV, counted from the valence-band top into the gap. With the Fermi level there, the N vacancy (2+, spin 1/2) costs nothing. By HSE06's edges that is too near the edge to tell whether p-type doping is hindered. This is in the growth that favours p-type doping most, with chemical potentials, counted from the elements at 0 K, of −1.15 eV for Ca, −2.34 eV for B and −1.03 eV for N, in equilibrium with N₂ gas at 1000 K and 1 bar and solid Ca₃B₂N₄ from the Materials Project.", "In that growth, with the Fermi level at the valence-band top, the formation energies, in the order in which the donors would pin it, are −0.02 eV for the N vacancy (2+, spin 1/2), 0.30 eV for the N vacancy (3+), 0.42 eV for interstitial B (3+), 2.26 eV for interstitial N (3+), 0.83 eV for the N vacancy (+), 5.12 eV for Ca on N (5+), 2.12 eV for interstitial N (2+, spin 1/2), 4.44 eV for Ca on N (4+, spin 1/2), 2.44 eV for the BN₂ vacancy (2+, spin 1/2), 1.46 eV for interstitial N (+), 4.88 eV for Ca on N (3+), 5.27 eV for N on Ca (3+), 3.56 eV for interstitial Ca (2+), 1.91 eV for the BN₂ vacancy (+), 5.63 eV for Ca on N (2+, spin 1/2), 3.12 eV for N on Ca (+) and 6.66 eV for Ca on N (+). Where a defect costs more at a greater charge, by these energies it never takes that charge with the Fermi level in the gap. Around the N vacancy (2+, spin 1/2), its 6 nearest Ca (at first 2.25 to 2.51 Å away) move about 0.15 Å outwards.", "n-type limit: −0.69 eV, counted from the conduction-band bottom into the gap, and so inside the band. Only with the Fermi level there would the N vacancy (3−) and interstitial N (3−) cost nothing. This is in the growth that favours n-type doping most, with chemical potentials, counted from the elements at 0 K, of −0.14 eV for Ca, −0.82 eV for B and −2.55 eV for N, in equilibrium with solid Ca₃B₂N₄ from the Materials Project.", "In that growth, with the Fermi level at the conduction-band bottom, the formation energies, in the order in which the acceptors would pin it, are 2.08 eV for the N vacancy (3−), 2.08 eV for interstitial N (3−), 1.51 eV for B on N (2−), 1.74 eV for the Ca vacancy (2−), 3.23 eV for the B vacancy (3−), 2.38 eV for the N vacancy (2−, spin 1/2), 3.44 eV for the B vacancy (2−, spin 1/2), 5.20 eV for N on Ca (3−), 1.79 eV for the N vacancy (−, spin 1), 9.36 eV for N on Ca (5−), 7.11 eV for Ca on N (3−), 4.79 eV for N on Ca (2−, spin 1/2), 2.72 eV for interstitial N (−), 6.42 eV for Ca on N (2−, spin 1/2), 4.58 eV for N on Ca (−, spin 1) and 5.78 eV for Ca on N (−). Where a defect costs more at a greater charge, by these energies it never takes that charge with the Fermi level in the gap. For a lower form of Ca on N (−) and a lower form of Ca on N (3−) there is only a rough estimate from PBEsol, by which each would pin the Fermi level later. Around the N vacancy (3−), its 6 nearest Ca (at first 2.25 to 2.51 Å away) move about 0.1 Å outwards.", "The BN₂ vacancy (3+), N on Ca (2+), N on B (2+) and N on B (+) are left out, since each doesn't hold that charge here, and takes electrons from the valence band or from distant atoms. N on Ca (4−) is left out, since it doesn't hold that charge here, and gives electrons to the conduction band or to distant atoms. Whether a defect holds a charge was tested only in PBEsol or r²SCAN, so a state that is left out might be held with the Fermi level between r²SCAN's band edge and HSE06's. Both limits lie beyond r²SCAN's own band edges, so such a state could pin the Fermi level sooner. A hole or an electron in a wide orbital that is made of a band's own states is taken to move with that band's edge from r²SCAN to HSE06. The formation energies above include that change, which is 0.38 eV for the BN₂ vacancy (2+, spin 1/2).", "The remaining notes are on the crystal's structure and ground state.", "At its size, the gap in r²SCAN is typically 20 to 40% too narrow, by our tests, and can be under half the real one."]}, "run_times": {"this_property": ["Our DFT code, r²SCAN single point (7 atoms, 100 k-points): 6 s on 4 vCPUs (AMD EPYC).", "Our DFT code, HSE06 single point (7 atoms, 144 k-points): 15 s on 16 vCPUs (AMD EPYC).", "Our DFT code, r²SCAN single point with band energies (7 atoms, 216 k-points, bands at 4 k-points): 6 s on 4 vCPUs (AMD EPYC).", "Our DFT code, r²SCAN DFPT Γ-point phonons, permittivity and Born charges with their ground state (7 atoms, 216 k-points, further k-points of its own for the field's response): 26 s on 16 vCPUs (AMD EPYC).", "pydefect, finite-size charge corrections, 127 runs: 2 to 4 s each on 4 vCPUs, summing to 5.5 min.", "Its runs, timed or not, include those on the perfect crystal, and any on an element, but not those behind its hull of competing phases."]}}